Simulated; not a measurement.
{"series": "The residual resistivity of Al3Sc (L12) with vacancies on sites of Sc", "what_changes": "their number", "about": "These values are gathered from the members' own records, and the series may have further members that aren't given here. A pair of members is compared in the methods that have both. The methods disagree on it if two put it in opposite orders, each by more than any stated margin, and it's otherwise too close to tell if one is within that margin. Signs are counted likewise. A percentage is null where the mean size is within the margin. Agreement between methods doesn't show that they're right.", "quantities": [{"quantity": "the residual resistivity, in µΩ·cm", "methods_and_checks": ["The Kubo–Greenwood formula on plane-wave DFT in VASP, with our own extrapolation from an added scattering rate η to none, in three random supercells of about 200 sites, with their atoms at rest after relaxations by a learned potential and then PBEsol. The cells' scatter leaves a value unsure by several per cent or more, in all the methods alike, so close members' order is unsure. We didn't calculate whether a crystal would hold so much disorder. We compared about 680 of our results with about 3 defects for each 100 sites, in PBEsol, with the dilute limit by another method and program, which they needn't match exactly. In hosts with ample carriers, about 530 defects with no spin gave a median of 0.99 times that limit, with four fifths between 0.78 and 1.22 times, and all between 0.3 and 2.5. Another 70 weak scatterers, whose limit is under 5 µΩ·cm, gave 0.8 to 2.3 times, and 34 that were run with spin 0.2 to 1.9. In semimetals and other hosts with few carriers, 46 gave 0.1 to 3.3 times. That leaves out the cases that we call unresolved and ten whose guests lay in another place, and no larger amount was compared. The functionals share these errors, so their spread is no bound on them. This method narrowly passed its lab check on crystals. r²SCAN (or PBEsol, for three with moments) was off by a factor of 1.32 on average, where our limit for passing is 1.35, against the measured residual resistivities of 21 crystals with 2 to 26% of vacancies or solutes. It gave 0.6 to 1.3 times the measured value, but 3.5 times for one nitride whose perfect crystal is unstable. It put in the right order all ten pairs that differ only in amount, and whose measured values differ by over 20%. None had interstitials or exchanged atoms, and none was of NiAl, TiN, Ru, Mo, Rh or Ir."], "members": [{"member": "2.9 for each 100 of all its sites, which is 12% of its Sc sites", "r²SCAN": 32.8, "PBEsol": 33.8, "LDA": 34.6}, {"member": "5.8 for each 100 of all its sites, which is 23% of its Sc sites", "r²SCAN": 57.2, "PBEsol": 58.8, "LDA": 60.0}, {"member": "12.0 for each 100 of all its sites, which is 48% of its Sc sites", "r²SCAN": 70.2, "PBEsol": 70.9, "LDA": 71.8}], "agreement": {"margin": 2.0, "all methods": {"on_each_member's_sign": {"agree": 3, "disagree": 0}, "on_each_pair's_order": {"agree": 3, "disagree": 0}}, "PBEsol against r²SCAN": {"on_each_member's_sign": {"agree": 3, "disagree": 0}, "on_each_pair's_order": {"agree": 3, "disagree": 0}, "mean_difference": 1.1, "mean_absolute_difference_as_percent_of_the_mean_size": 2.1, "mean_absolute_difference_in_changes_between_members_as_percent_of_their_mean_size": 2.4}, "LDA against r²SCAN": {"on_each_member's_sign": {"agree": 3, "disagree": 0}, "on_each_pair's_order": {"agree": 3, "disagree": 0}, "mean_difference": 2.07, "mean_absolute_difference_as_percent_of_the_mean_size": 3.9, "mean_absolute_difference_in_changes_between_members_as_percent_of_their_mean_size": 3.2}}}]}